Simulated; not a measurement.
{"formula": "C4H8N2O3", "space_group": "P2_1", "property": "Bader charges", "method": {"name": "r²SCAN+rVV10, with Bader's analysis of the density", "program": "our DFT code", "known_error": "In our tests on over 100 crystals, our DFT code's and VASP's mean charges of an element differed by 0.01 e in the median, and by about 0.3 e at most, in perchlorates, where our DFT code's match a calculation with all the electrons."}, "notes": ["Sites are numbered by element in the order of the structure's list, and are given only where an element's atoms differ by 0.05 e or more.", "A Bader charge is not an oxidation state: in a salt it's usually smaller, and in an alloy it also counts how the atoms share the space.", "Our own script averages the atoms' charges, and gives any maximum of the density on a bond between two like atoms of a non-metal or metalloid to those atoms.", "The remaining notes are on the crystal's structure and ground state.", "In a crystal of molecules, the gap in r²SCAN+rVV10 was typically 35 to 45% narrower than by G₀W₀ in our tests."], "structure": {"cell": {"a": 5.038, "b": 6.543, "c": 8.015, "beta": 92.13}, "sites": [["C", "2a", 0.065, 0, 0.4807], ["C", "2a", 0.1741, 0.0417, 0.3079], ["C", "2a", 0.2577, 0.8409, 0.2268], ["C", "2a", 0.3246, 0.8736, 0.0464], ["H", "2a", 0.0178, 0.1145, 0.2312], ["H", "2a", 0.0689, 0.4051, 0.0192], ["H", "2a", 0.0903, 0.7353, 0.2332], ["H", "2a", 0.1518, 0.9458, 0.818], ["H", "2a", 0.3455, 0.311, 0.394], ["H", "2a", 0.429, 0.7746, 0.2943], ["H", "2a", 0.4328, 0.6164, 0.6223], ["H", "2a", 0.4441, 0.2442, 0.2057], ["O", "2a", 0.1834, 0.4753, 0.5174], ["O", "2a", 0.2264, 0.9886, 0.602], ["O", "2a", 0.4418, 0.3697, -0.0005], ["N", "2a", 0.1199, 0.9104, 0.9408], ["N", "2a", 0.4006, 0.186, 0.3216]], "relaxed_in": "r²SCAN+rVV10", "starting_structure": "a measured one from the Crystallography Open Database"}, "values": {"mean_charges_e": {"C": 0.9, "H": 0.35, "O": -1.28, "N": -1.27}, "charges_of_unlike_sites_e": {"C1": 1.78, "C2": 0.31, "C3": -0.02, "C4": 1.53, "H1": 0.06, "H2": 0.49, "H3": 0.07, "H4": 0.51, "H5": 0.53, "H6": 0.09, "H7": 0.52, "H8": 0.49, "N1": -1.37, "N2": -1.18}, "mean_basin_volumes_Å3": {"C": 6.1, "H": 3.7, "O": 16.7, "N": 14.0}}, "ground_state": {"method": "r²SCAN+rVV10", "program": "our DFT code", "energy_above_hull_meV_per_atom": 95, "magnetic_order": "none"}, "run_times": {"this_property": ["Our DFT code, r²SCAN+rVV10 single point with Bader charges (34 atoms, 144 k-points): 23 s on 16 vCPUs (AMD EPYC)."]}}